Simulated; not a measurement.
{"formula": "LaCeAl2O6", "space_group": "P4/mmm", "property": "refractive index and optical absorption", "method": {"name": "r²SCAN+U by independent particles, moved to HSE06's gap, without excitons, local fields, phonons or spin–orbit coupling", "program": "dft", "known_error": "We have no test on magnets, and in our tests on 54 other crystals with direct gaps over 1.2 eV, it missed the refractive index measured below the gap by 3% on average."}, "notes": ["Spin–orbit coupling, which is left out, splits a partly filled f shell, and may change the gap and this spectrum markedly.", "The onsets share the error of HSE06's gap. We have no test on such magnets, and in our tests on 44 magnetic insulators of 3d metals HSE06 missed the measured gap by 0.7 eV on average.", "The remaining notes are on the crystal's structure and ground state.", "In our tests on UO₂, CeO₂ and CeF₃, the gap in r²SCAN+U was about 1 to 3 eV too narrow (against the measured gaps in Chen and Kaltsoyannis, J. Phys. Chem. C 126, 11426, 2022; Lukens et al., Chemical Science, 2023; and Itoh et al., Journal of Luminescence, 2009).", "r²SCAN+U can choose the wrong magnetic order, or give one to a crystal that really has none."], "caution": "Some of these results are doubtful; see the notes after them.", "values": {"refractive_index_at_long_wavelengths": 2.0, "electronic_permittivity": 4.01, "refractive_index_at_589_nm": 2.03, "birefringence_at_long_wavelengths": 0.0, "birefringence_at_589_nm": 0.0, "abbe_number": 49, "onset_of_direct_absorption_at_1_per_μm_eV": 5.31, "onset_above_band_gap_eV": 2.0, "onset_of_direct_absorption_at_10_per_μm_eV": 6.38, "direct_absorption_at_589_nm_per_μm": 0, "efficiency_of_an_ideal_solar_cell_0.5_μm_thick_by_direct_absorption_percent": 0.0}, "structure": {"cell": {"a": 3.777, "c": 7.555}, "sites": [["La", "1a", 0, 0, 0], ["Ce", "1b", 0, 0, 0.5], ["Al", "2h", 0.5, 0.5, 0.2513], ["O", "1c", 0.5, 0.5, 0], ["O", "1d", 0.5, 0.5, 0.5], ["O", "4i", 0, 0.5, 0.2514]], "relaxed_in": "r²SCAN+U (U = 1 eV on Ce)", "starting_structure": "a calculated one from the Materials Project"}, "ground_state": {"method": "r²SCAN+U", "program": "dft", "energy_above_hull_meV_per_atom": 7, "magnetic_order": "ferromagnetic", "kind_of_order_is_decided_in_this_method": false}, "notes_on_the_results": {"notes": ["Every transition is moved up by 1.50 eV, which makes the least direct gap 3.32 eV, as in HSE06. That is also its band gap.", "The transition across r²SCAN+U's least direct gap, at M, is forbidden or nearly so: its Kane energy 2|p|²/m is under 0.01 eV. No transition at that point up to 3.0 eV higher has a mean Kane energy of 1 eV.", "Direct absorption that is under 1 per μm, but can still matter in a thick piece, begins at the least direct gap of 3.32 eV.", "Some polarisation reaches 1 per μm at 4.75 eV, but from 4.80 to 5.30 eV none does, and only at 5.41 eV do they all. By axis, it is first reached at 5.30 eV across c and 4.75 eV along c. In between, the strongest absorption falls back to 0.02 per μm, at 5.22 eV.", "Up to 10 eV, the mean ε₂, smoothed by 0.1 eV, has peaks of 0.30 at 5.7 eV, 4.0 at 7.4 eV and 6.3 at 9.2 eV.", "In a magnet one shift for all transitions is crude, and those within an ion's own shell, which colour many such crystals, are missing. r²SCAN+U misplaces the f levels of La and Ce, so the transitions from or to them are unreliable.", "A weaker band lies below the main absorption, and the onset at 1 per μm may be either's.", "The remaining notes are on the crystal's structure and ground state.", "Another structure of this formula, one from the Materials Project in space group R32, lies 7 meV per atom below the crystal.", "The magnetic order is undecided, since the lowest states are too close to rank with confidence.", "The gap depends on the order: in r²SCAN+U and on the same k-points, another state, with opposed spins and no net moment, has a gap that is 0.16 eV wider."]}, "run_times": {"this_property": ["HSE06 single point with band energies, 2 runs (10 atoms, 64 k-points, bands at 1 k-point, spin-polarised): 40 to 66 s each on 16 vCPUs (Intel Xeon).", "PBEsol+U single point, 4 runs (10 atoms, 32 k-points, spin-polarised): 8 to 20 s each on 4 vCPUs (Intel Xeon), summing to 52 s.", "PBEsol+U search for the lowest filling of the orbitals (10 atoms, 32 k-points, spin-polarised, light settings): 45 s on 4 vCPUs (Intel Xeon).", "r²SCAN+U single point with independent-particle optics, 2 runs (10 atoms, 384 k-points, spin-polarised): 80 s (1 k-point for the optics, 38 empty bands) and 14 min (51 empty bands, k·p interpolation between the k-points) on 4 vCPUs (Intel Xeon).", "Together these used 95 vCPU-minutes."]}}